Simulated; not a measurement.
{"series": "On GaF₃(01-12) at its fivefold site, one Ga atom takes one CH₃ after another", "what_changes": "their number", "about": "These values are gathered from the members' own records, and the series may have further members that aren't given here. A pair of members is compared in the methods that have both. The methods disagree on it if two put it in opposite orders, each by more than any stated margin, and it's otherwise too close to tell if one is within that margin. Signs are counted likewise. A percentage is null where the mean size is within the margin. Agreement between methods doesn't show that they're right.", "quantities": [{"quantity": "the energy to take up the last ligand from its acid, in eV", "methods_and_checks": ["A model of a step in thermal atomic layer etching. Materials and reagents are varied systematically, so this pair needn't be a known or workable etch. Each value is the energy of its equation's right side less the left, so a large positive one is a very unfavourable step. What isn't in square brackets is a gas. Each gas is the one written molecule, though some would condense or form dimers, as those of Al and Ga do strongly. Plane-wave PAW DFT, with no zero-point terms. Learned potentials proposed the structures, r²SCAN+rVV10 converged them, and any other method is a single point on those. RPBE has no dispersion term, so can put a state that dispersion binds, as it does a large adsorbed molecule, far too high. This sort missed our check against the temperatures at which chlorosilanes and TiCl₄ begin to etch fluoride powders, which tests only an order. Over 17 cases, the energy of an atom's whole removal from one flat face in r²SCAN+rVV10 put 28 of 38 like pairs (74%) in the measured order, where the mark was 75% and chance gives 50%. Those cases rest on seven slabs, and no other ligand or sort of surface was tested. With two or more ligands on the atom, one search alone can miss a far lower form. "], "members": [{"member": "1", "note": "[surface] + CH₄ → [Ga with 1 CH₃] + HF. By a learned potential, the surface with 1 CH₃ on its Ga atom and 1 F fewer is metastable by about 0.9 eV.", "r²SCAN+rVV10": 1.58, "HSE06-D3(BJ)": 1.54, "rev-vdW-DF2": 1.39, "RPBE": 1.68, "ωB97M-V": 1.49}, {"member": "2", "note": "[Ga with 1 CH₃] + CH₄ → [Ga with 2 CH₃] + HF. With 2 CH₃, a ligand is mainly bonded to a neighbouring Ga atom. By a learned potential, the surface with 2 CH₃ on its Ga atom and 2 F fewer is metastable by about 2.1 eV.", "r²SCAN+rVV10": 1.64, "HSE06-D3(BJ)": 1.54, "rev-vdW-DF2": 1.55, "ωB97M-V": 1.56}, {"member": "3", "note": "[Ga with 2 CH₃] + CH₄ → [Ga with 3 CH₃] + HF. With 2 CH₃, a ligand is mainly bonded to a neighbouring Ga atom. With 3 CH₃, a ligand is mainly bonded to a neighbouring Ga atom. By a learned potential, the surface with 3 CH₃ on its Ga atom and 3 F fewer is metastable by about 2.8 eV.", "r²SCAN+rVV10": 1.92, "HSE06-D3(BJ)": 1.68, "rev-vdW-DF2": 1.6, "RPBE": 1.54, "ωB97M-V": 1.84}]}, {"quantity": "the energy for the atom to leave with its ligands, in eV", "methods_and_checks": ["A model of a step in thermal atomic layer etching. Materials and reagents are varied systematically, so this pair needn't be a known or workable etch. Each value is the energy of its equation's right side less the left, so a large positive one is a very unfavourable step. What isn't in square brackets is a gas. Each gas is the one written molecule, though some would condense or form dimers, as those of Al and Ga do strongly. Plane-wave PAW DFT, with no zero-point terms. Learned potentials proposed the structures, r²SCAN+rVV10 converged them, and any other method is a single point on those. RPBE has no dispersion term, so can put a state that dispersion binds, as it does a large adsorbed molecule, far too high. This sort missed our check against the temperatures at which chlorosilanes and TiCl₄ begin to etch fluoride powders, which tests only an order. Over 17 cases, the energy of an atom's whole removal from one flat face in r²SCAN+rVV10 put 28 of 38 like pairs (74%) in the measured order, where the mark was 75% and chance gives 50%. Those cases rest on seven slabs, and no other ligand or sort of surface was tested. With two or more ligands on the atom, one search alone can miss a far lower form. "], "members": [{"member": "1", "note": "[Ga with 1 CH₃] → [vacancy] + GaF₂(CH₃). By a learned potential, the surface with 1 CH₃ on its Ga atom and 1 F fewer is metastable by about 0.9 eV. In r²SCAN+rVV10 the vacancy can heal by 1.1 eV.", "r²SCAN+rVV10": 3.73, "HSE06-D3(BJ)": 3.14, "rev-vdW-DF2": 2.81, "RPBE": 1.1, "ωB97M-V": 3.54}, {"member": "2", "note": "[Ga with 2 CH₃] → [vacancy] + GaF(CH₃)₂. With 2 CH₃, a ligand is mainly bonded to a neighbouring Ga atom. By a learned potential, the surface with 2 CH₃ on its Ga atom and 2 F fewer is metastable by about 2.1 eV. In r²SCAN+rVV10 the vacancy can heal by 1.1 eV.", "r²SCAN+rVV10": 3.16, "HSE06-D3(BJ)": 2.56, "rev-vdW-DF2": 2.27, "RPBE": 0.01, "ωB97M-V": 2.99}, {"member": "3", "note": "[Ga with 3 CH₃] → [vacancy] + Ga(CH₃)₃. With 3 CH₃, a ligand is mainly bonded to a neighbouring Ga atom. By a learned potential, the surface with 3 CH₃ on its Ga atom and 3 F fewer is metastable by about 2.8 eV. In r²SCAN+rVV10 the vacancy can heal by 1.1 eV.", "r²SCAN+rVV10": 2.65, "HSE06-D3(BJ)": 2.16, "rev-vdW-DF2": 2.03, "ωB97M-V": 2.47}]}, {"quantity": "the energy of the whole removal from this site, in eV", "methods_and_checks": ["A model of a step in thermal atomic layer etching. Materials and reagents are varied systematically, so this pair needn't be a known or workable etch. Each value is the energy of its equation's right side less the left, so a large positive one is a very unfavourable step. What isn't in square brackets is a gas. Each gas is the one written molecule, though some would condense or form dimers, as those of Al and Ga do strongly. Plane-wave PAW DFT, with no zero-point terms. Learned potentials proposed the structures, r²SCAN+rVV10 converged them, and any other method is a single point on those. RPBE has no dispersion term, so can put a state that dispersion binds, as it does a large adsorbed molecule, far too high. This sort missed our check against the temperatures at which chlorosilanes and TiCl₄ begin to etch fluoride powders, which tests only an order. Over 17 cases, the energy of an atom's whole removal from one flat face in r²SCAN+rVV10 put 28 of 38 like pairs (74%) in the measured order, where the mark was 75% and chance gives 50%. Those cases rest on seven slabs, and no other ligand or sort of surface was tested. With two or more ligands on the atom, one search alone can miss a far lower form. "], "members": [{"member": "1", "note": "[surface] + CH₄ → [vacancy] + GaF₂(CH₃) + HF. In r²SCAN+rVV10 the vacancy can heal by 1.1 eV.", "r²SCAN+rVV10": 5.31, "HSE06-D3(BJ)": 4.69, "rev-vdW-DF2": 4.2, "RPBE": 2.78, "ωB97M-V": 5.03}, {"member": "2", "note": "[surface] + 2 CH₄ → [vacancy] + GaF(CH₃)₂ + 2 HF. In r²SCAN+rVV10 the vacancy can heal by 1.1 eV.", "r²SCAN+rVV10": 6.38, "HSE06-D3(BJ)": 5.65, "rev-vdW-DF2": 5.21, "RPBE": 3.79, "ωB97M-V": 6.03}, {"member": "3", "note": "[surface] + 3 CH₄ → [vacancy] + Ga(CH₃)₃ + 3 HF. In r²SCAN+rVV10 the vacancy can heal by 1.1 eV.", "r²SCAN+rVV10": 7.79, "HSE06-D3(BJ)": 6.92, "rev-vdW-DF2": 6.57, "RPBE": 5.15, "ωB97M-V": 7.36}], "agreement": {"margin": 0.03, "all methods but RPBE": {"on_each_member's_sign": {"agree": 3, "disagree": 0}, "on_each_pair's_order": {"agree": 3, "disagree": 0}}, "all methods": {"on_each_member's_sign": {"agree": 3, "disagree": 0}, "on_each_pair's_order": {"agree": 3, "disagree": 0}}, "HSE06-D3(BJ) against r²SCAN+rVV10": {"on_each_member's_sign": {"agree": 3, "disagree": 0}, "on_each_pair's_order": {"agree": 3, "disagree": 0}, "mean_difference": -0.74, "mean_absolute_difference_as_percent_of_the_mean_size": 11.4, "mean_absolute_difference_in_changes_between_members_as_percent_of_their_mean_size": 10.1}, "rev-vdW-DF2 against r²SCAN+rVV10": {"on_each_member's_sign": {"agree": 3, "disagree": 0}, "on_each_pair's_order": {"agree": 3, "disagree": 0}, "mean_difference": -1.17, "mean_absolute_difference_as_percent_of_the_mean_size": 18.0, "mean_absolute_difference_in_changes_between_members_as_percent_of_their_mean_size": 4.4}, "ωB97M-V against r²SCAN+rVV10": {"on_each_member's_sign": {"agree": 3, "disagree": 0}, "on_each_pair's_order": {"agree": 3, "disagree": 0}, "mean_difference": -0.353, "mean_absolute_difference_as_percent_of_the_mean_size": 5.4, "mean_absolute_difference_in_changes_between_members_as_percent_of_their_mean_size": 6.0}, "RPBE against r²SCAN+rVV10": {"on_each_member's_sign": {"agree": 3, "disagree": 0}, "on_each_pair's_order": {"agree": 3, "disagree": 0}, "mean_difference": -2.59, "mean_absolute_difference_as_percent_of_the_mean_size": 39.8, "mean_absolute_difference_in_changes_between_members_as_percent_of_their_mean_size": 4.4}}}, {"quantity": "the energy of the whole removal from the bulk crystal, in eV", "methods_and_checks": ["A model of a step in thermal atomic layer etching. Materials and reagents are varied systematically, so this pair needn't be a known or workable etch. Each value is the energy of its equation's right side less the left, so a large positive one is a very unfavourable step. What isn't in square brackets is a gas. Each gas is the one written molecule, though some would condense or form dimers, as those of Al and Ga do strongly. Plane-wave PAW DFT, with no zero-point terms. Learned potentials proposed the structures, r²SCAN+rVV10 converged them, and any other method is a single point on those. RPBE has no dispersion term, so can put a state that dispersion binds, as it does a large adsorbed molecule, far too high. This sort missed our check against the temperatures at which chlorosilanes and TiCl₄ begin to etch fluoride powders, which tests only an order. Over 17 cases, the energy of an atom's whole removal from one flat face in r²SCAN+rVV10 put 28 of 38 like pairs (74%) in the measured order, where the mark was 75% and chance gives 50%. Those cases rest on seven slabs, and no other ligand or sort of surface was tested. With two or more ligands on the atom, one search alone can miss a far lower form. "], "members": [{"member": "1", "note": "[Ga's share of the crystal] + CH₄ → GaF₂(CH₃) + HF.", "r²SCAN+rVV10": 3.48, "HSE06-D3(BJ)": 2.98, "rev-vdW-DF2": 2.68, "RPBE": 1.63, "ωB97M-V": 3.23}, {"member": "2", "note": "[Ga's share of the crystal] + 2 CH₄ → GaF(CH₃)₂ + 2 HF.", "r²SCAN+rVV10": 4.55, "HSE06-D3(BJ)": 3.95, "rev-vdW-DF2": 3.69, "RPBE": 2.65, "ωB97M-V": 4.24}, {"member": "3", "note": "[Ga's share of the crystal] + 3 CH₄ → Ga(CH₃)₃ + 3 HF.", "r²SCAN+rVV10": 5.96, "HSE06-D3(BJ)": 5.22, "rev-vdW-DF2": 5.06, "RPBE": 4.01, "ωB97M-V": 5.56}], "agreement": {"margin": 0.03, "all methods but RPBE": {"on_each_member's_sign": {"agree": 3, "disagree": 0}, "on_each_pair's_order": {"agree": 3, "disagree": 0}}, "all methods": {"on_each_member's_sign": {"agree": 3, "disagree": 0}, "on_each_pair's_order": {"agree": 3, "disagree": 0}}, "HSE06-D3(BJ) against r²SCAN+rVV10": {"on_each_member's_sign": {"agree": 3, "disagree": 0}, "on_each_pair's_order": {"agree": 3, "disagree": 0}, "mean_difference": -0.613, "mean_absolute_difference_as_percent_of_the_mean_size": 13.2, "mean_absolute_difference_in_changes_between_members_as_percent_of_their_mean_size": 9.7}, "rev-vdW-DF2 against r²SCAN+rVV10": {"on_each_member's_sign": {"agree": 3, "disagree": 0}, "on_each_pair's_order": {"agree": 3, "disagree": 0}, "mean_difference": -0.853, "mean_absolute_difference_as_percent_of_the_mean_size": 18.3, "mean_absolute_difference_in_changes_between_members_as_percent_of_their_mean_size": 4.0}, "ωB97M-V against r²SCAN+rVV10": {"on_each_member's_sign": {"agree": 3, "disagree": 0}, "on_each_pair's_order": {"agree": 3, "disagree": 0}, "mean_difference": -0.32, "mean_absolute_difference_as_percent_of_the_mean_size": 6.9, "mean_absolute_difference_in_changes_between_members_as_percent_of_their_mean_size": 6.0}, "RPBE against r²SCAN+rVV10": {"on_each_member's_sign": {"agree": 3, "disagree": 0}, "on_each_pair's_order": {"agree": 3, "disagree": 0}, "mean_difference": -1.9, "mean_absolute_difference_as_percent_of_the_mean_size": 40.7, "mean_absolute_difference_in_changes_between_members_as_percent_of_their_mean_size": 4.0}}}, {"quantity": "the energy to take up the last ligand from another reagent, in eV", "methods_and_checks": ["A model of a step in thermal atomic layer etching. Materials and reagents are varied systematically, so this pair needn't be a known or workable etch. Each value is the energy of its equation's right side less the left, so a large positive one is a very unfavourable step. What isn't in square brackets is a gas. Each gas is the one written molecule, though some would condense or form dimers, as those of Al and Ga do strongly. Plane-wave PAW DFT, with no zero-point terms. Learned potentials proposed the structures, r²SCAN+rVV10 converged them, and any other method is a single point on those. RPBE has no dispersion term, so can put a state that dispersion binds, as it does a large adsorbed molecule, far too high. This sort missed our check against the temperatures at which chlorosilanes and TiCl₄ begin to etch fluoride powders, which tests only an order. Over 17 cases, the energy of an atom's whole removal from one flat face in r²SCAN+rVV10 put 28 of 38 like pairs (74%) in the measured order, where the mark was 75% and chance gives 50%. Those cases rest on seven slabs, and no other ligand or sort of surface was tested. With two or more ligands on the atom, one search alone can miss a far lower form. "], "members": [{"member": "1", "note": "[surface] + Al(CH₃)₃ → [Ga with 1 CH₃] + AlF(CH₃)₂. By a learned potential, the surface with 1 CH₃ on its Ga atom and 1 F fewer is metastable by about 0.9 eV.", "r²SCAN+rVV10": -0.59, "HSE06-D3(BJ)": -0.5, "rev-vdW-DF2": -0.71, "RPBE": -0.38, "ωB97M-V": -0.63}, {"member": "2", "note": "[Ga with 1 CH₃] + Al(CH₃)₃ → [Ga with 2 CH₃] + AlF(CH₃)₂. With 2 CH₃, a ligand is mainly bonded to a neighbouring Ga atom. By a learned potential, the surface with 2 CH₃ on its Ga atom and 2 F fewer is metastable by about 2.1 eV.", "r²SCAN+rVV10": -0.53, "HSE06-D3(BJ)": -0.5, "rev-vdW-DF2": -0.56, "RPBE": 0.04, "ωB97M-V": -0.56}, {"member": "3", "note": "[Ga with 2 CH₃] + Al(CH₃)₃ → [Ga with 3 CH₃] + AlF(CH₃)₂. With 2 CH₃, a ligand is mainly bonded to a neighbouring Ga atom. With 3 CH₃, a ligand is mainly bonded to a neighbouring Ga atom. By a learned potential, the surface with 3 CH₃ on its Ga atom and 3 F fewer is metastable by about 2.8 eV.", "r²SCAN+rVV10": -0.25, "HSE06-D3(BJ)": -0.36, "rev-vdW-DF2": -0.5, "ωB97M-V": -0.27}]}, {"quantity": "the energy of the whole removal from this site by that reagent, in eV", "methods_and_checks": ["A model of a step in thermal atomic layer etching. Materials and reagents are varied systematically, so this pair needn't be a known or workable etch. Each value is the energy of its equation's right side less the left, so a large positive one is a very unfavourable step. What isn't in square brackets is a gas. Each gas is the one written molecule, though some would condense or form dimers, as those of Al and Ga do strongly. Plane-wave PAW DFT, with no zero-point terms. Learned potentials proposed the structures, r²SCAN+rVV10 converged them, and any other method is a single point on those. RPBE has no dispersion term, so can put a state that dispersion binds, as it does a large adsorbed molecule, far too high. This sort missed our check against the temperatures at which chlorosilanes and TiCl₄ begin to etch fluoride powders, which tests only an order. Over 17 cases, the energy of an atom's whole removal from one flat face in r²SCAN+rVV10 put 28 of 38 like pairs (74%) in the measured order, where the mark was 75% and chance gives 50%. Those cases rest on seven slabs, and no other ligand or sort of surface was tested. With two or more ligands on the atom, one search alone can miss a far lower form. "], "members": [{"member": "1", "note": "[surface] + Al(CH₃)₃ → [vacancy] + GaF₂(CH₃) + AlF(CH₃)₂. In r²SCAN+rVV10 the vacancy can heal by 1.1 eV.", "r²SCAN+rVV10": 3.14, "HSE06-D3(BJ)": 2.65, "RPBE": 0.72, "ωB97M-V": 2.91}, {"member": "2", "note": "[surface] + 2 Al(CH₃)₃ → [vacancy] + GaF(CH₃)₂ + 2 AlF(CH₃)₂. In r²SCAN+rVV10 the vacancy can heal by 1.1 eV.", "r²SCAN+rVV10": 2.04, "HSE06-D3(BJ)": 1.57, "rev-vdW-DF2": 1.01, "RPBE": -0.33, "ωB97M-V": 1.8}, {"member": "3", "note": "[surface] + 3 Al(CH₃)₃ → [vacancy] + Ga(CH₃)₃ + 3 AlF(CH₃)₂. In r²SCAN+rVV10 the vacancy can heal by 1.1 eV.", "r²SCAN+rVV10": 1.28, "HSE06-D3(BJ)": 0.81, "rev-vdW-DF2": 0.27, "RPBE": -1.03, "ωB97M-V": 1.01}]}]}